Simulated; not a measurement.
{"formula": "Sr2GdSbO6", "space_group": "P2_1/c", "property": "Bader charges", "method": {"name": "r²SCAN, with Bader's analysis of the density", "program": "our DFT code", "known_error": "In our tests on over 100 crystals, our DFT code's and VASP's mean charges of an element differed by 0.01 e in the median, and by about 0.3 e at most, in perchlorates, where our DFT code's match a calculation with all the electrons."}, "notes": ["A Bader charge is not an oxidation state: in a salt it's usually smaller, and in an alloy it also counts how the atoms share the space.", "Our own script averages the atoms' charges, and gives any maximum of the density on a bond between two like atoms of a non-metal or metalloid to those atoms.", "The values leave out spin–orbit coupling.", "The remaining notes are on the crystal's structure and ground state.", "The gap in r²SCAN is typically 20 to 30% too narrow, by our tests.", "r²SCAN can choose the wrong magnetic order, or give one to a crystal that really has none."], "caution": "The crystal's structure or ground state is in some doubt; see the notes after the results.", "structure": {"cell": {"a": 5.841, "b": 5.915, "c": 10.124, "beta": 124.95}, "sites": [["Sr", "4e", 0.2594, 0.0367, 0.7504], ["Gd", "2a", 0, 0, 0], ["Sb", "2d", 0.5, 0, 0.5], ["O", "4e", 0.1863, 0.0241, 0.2674], ["O", "4e", 0.27, 0.6962, 0.0414], ["O", "4e", 0.3525, 0.2275, 0.0449]], "relaxed_in": "r²SCAN", "starting_structure": "a calculated one from the Open Quantum Materials Database"}, "values": {"mean_charges_e": {"Sr": 1.62, "Gd": 2.13, "Sb": 3.04, "O": -1.4}, "mean_basin_volumes_Å3": {"Sr": 16.7, "Gd": 14.0, "Sb": 8.9, "O": 14.5}}, "ground_state": {"method": "r²SCAN", "program": "our DFT code", "energy_above_hull_meV_per_atom": 0, "magnetic_order": "antiferromagnetic", "kind_of_order_is_decided_in_this_method": false}, "notes_on_the_results": {"notes": ["The remaining notes are on the crystal's structure and ground state.", "Learned potentials relaxed some other structures of this formula and put them higher, and DFT didn't calculate them, so one may still be lower.", "The magnetic order is undecided, since the lowest states are too close to rank with confidence.", "The gap depends on the order: in r²SCAN and on the same k-points, another state, with a net moment of 7.0 μB per formula unit, has a gap that is 0.17 eV narrower."]}, "run_times": {"this_property": ["Our DFT code, r²SCAN single point with Bader charges (20 atoms, 150 k-points, spin-polarised): 58 s on 16 vCPUs (AMD EPYC)."]}}